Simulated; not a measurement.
{"formula": "FeSn1.5Zr0.5", "space_group": "I4/mcm", "property": "random alloy", "of": {"alloy": "Fe(Sn1-xZrx)2", "x": 0.25}, "method": {"name": "r²SCAN on a special quasirandom cell of 48 atoms, at 0 K and without the entropy of mixing", "program": "The DFT code, and icet 4.0 for the arrangement", "known_error": "We have no test on such alloys, and in our tests on eight alloys of two metals, the mixing energy missed the measured or fitted one by 17 meV per atom on average, and by 48 in Cu–Au."}, "notes": ["In our tests on metals, r²SCAN made strong magnets' moments 14% too large on average, and gave moments to many that have no magnetic order, which can also shift a mixing energy.", "r²SCAN puts the magnetic metals Cr, Fe and Co too low in energy beside many of their compounds, so one that has been made can seem unstable, most of all where that element is among its competing phases. In our tests, the formation energies of CoSb, Co₂P, Zr₂Co, HfCo₂, FeGe, FeSi and Cr₃Si lay about 0.1 to 0.2 eV per atom above measured ones, but those of Pt's alloys with Cr or Fe (CrPt₃, FePt, FePt₃ and Fe₃Pt) lay about as far below. r²SCAN puts grey tin, the reference for Sn, about 0.1 eV per atom too far below white tin, the metal (against the real difference in Mehl et al., arXiv:2010.07168). So a metal's formation energy can be about 0.1 eV too high for each Sn atom, as our fit to measured intermetallics also finds, with a wide scatter. That changes its energy above the hull only where elemental Sn is a competing phase."], "caution": "Some of these results are doubtful; see the notes after them.", "values": {"mixing_energy_meV_per_atom": -106.3, "interaction_parameter_eV_per_shared_site": -0.851, "formation_energy_eV_per_atom": -0.01, "net_spin_moment_μB_per_atom": null, "mean_sizes_of_spin_moments_in_atomic_spheres_μB": {"Fe": 2.44}, "density_g_per_cm3": 8.11, "volume_Å3_per_atom": 19.07, "volume_above_vegards_law_percent": -0.4}, "structure": {"cell": {"a": 6.592, "c": 5.27}, "sites": [["Fe", "4a", 0, 0, 0.25], [{"Sn": 0.75, "Zr": 0.25}, "8h", 0.1635, 0.6635, 0]], "relaxed_in": "r²SCAN", "starting_structure": "one between the relaxed FeSn2 and Zr2Fe, both begun in the structure of FeSn2, which is a measured one from the Crystallography Open Database"}, "ground_state": {"method": "r²SCAN", "program": "dft", "energy_above_hull_meV_per_atom": 207}, "repeats": [{"of": "a random alloy's supercell", "report": ["It gave no result. It was stopped before it finished."], "run_times": {"this_calculation": ["r²SCAN single point, 2 runs (spin-polarised): 6 s (12 atoms, 384 k-points) and 10 min (48 atoms, 4×4×4 k-mesh) on 16 vCPUs.", "r²SCAN single point (6 atoms, 768 k-points, spin-polarised): 26 s on 4 vCPUs (Intel Xeon)."]}}], "notes_on_the_results": {"notes": ["Those differ slightly, which adds to the error of any difference between the runs, and can by itself fail a check.", "By a learned potential, Zr2Fe would distort in this structure and gain 51 meV per atom. Its energy and volume leave that out, while the alloy's cell was free to distort, so the mixing energy may be too low, and the departure from Vegard's law may be the distortion's.", "Among measured and predicted phases the hull is of ZrSn2 (Fddd), Fe and Sn, and lies 313 meV per atom below the end members in this structure, from which the mixing energy is taken.", "The mixing energy takes the end members on the cell's own k-points, and would be −106.2 meV per atom with them on their usual meshes. In our tests on small cells of metals, the k-points left errors of up to 4 meV per atom in the mixing energy.", "The cell's spins were started in the antiferromagnetic order that was found for FeSn2. Another cell, which was started in Zr2Fe's order, gave a mixing energy of −97.9 meV per atom, at x = 0.25. No other start was tried, so a lower state may exist, and a real alloy's spins may be disordered. The mixing energy is taken from each end member's own lowest state, which for Zr2Fe is ferromagnetic.", "The structure is the supercell's average, in FeSn2's symmetry, and the atoms lie up to 0.36 Å from its sites. A learned potential took the relaxation's first steps, and DFT finished it.", "The formation energy is relative to ferromagnetic bcc Fe, grey Sn and ω-Zr (lower in r²SCAN than its usual form).", "The cell's net moment of 0.01 μB per atom doesn't count as a value, since it may depend on this one arrangement, and on how its spins were started."]}, "run_times": {"this_property": ["r²SCAN single point, 13 runs: from 6 s (6 atoms, 360 k-points, light settings) to 49 s (6 atoms, 768 k-points, spin-polarised) on 4 vCPUs, summing to 4.4 min.", "r²SCAN single point, 2 runs (24 atoms, 128 k-points, spin-polarised, light settings): 12 to 18 s each on 16 vCPUs (AMD EPYC).", "r²SCAN relaxation, 2 runs (spin-polarised, 5 steps): 45 s (12 atoms, 160 k-points) and 47 s (6 atoms, 7×7×7 k-mesh) on 4 vCPUs.", "r²SCAN relaxation, 2 runs (spin-polarised, 5 steps): 17 s (12 atoms, 160 k-points) and 29 s (24 atoms, 96 k-points) on 16 vCPUs (Intel Xeon).", "r²SCAN single point with band energies (12 atoms, 384 k-points, bands at 118 k-points, spin-polarised): 3 s on one H100 GPU.", "r²SCAN single point with density of states (12 atoms, 108 k-points, 864-point k-mesh for the density of states, spin-polarised): 2.4 min on 4 vCPUs (AMD EPYC 7R43).", "r²SCAN+SOC single point with density of states (12 atoms, 108 k-points, 864-point k-mesh for the density of states): 15 s on one H100 GPU.", "The learned potential PET-OMat, first guess at the structure, which DFT may not use (6 atoms): 10 s on 4 vCPUs (AMD EPYC).", "r²SCAN single point, 19 runs: from 8 s (6 atoms, 360 k-points, light settings) to 2.1 min (6 atoms, 1,000 k-points, spin-polarised) on 4 vCPUs (Intel Xeon), summing to 10 min.", "r²SCAN single point, 11 runs (spin-polarised): from 7 s (12 atoms, 180 k-points, light settings) to 13 min (48 atoms, 5×5×5 k-mesh) on 16 vCPUs, summing to 24 min.", "r²SCAN relaxation, 11 runs (spin-polarised): from 5 s (6 atoms, 7×7×7 k-mesh, 2 steps) to 17 min (60 atoms, 48 k-points, 7 steps) on 16 vCPUs, summing to 35 min.", "r²SCAN relaxation, 2 runs (6 atoms, spin-polarised): 11 s (160 k-points, 2 steps) and 20 s (96 k-points, 8 steps) on 4 vCPUs (Intel Xeon).", "r²SCAN single point, 5 runs (6 atoms, spin-polarised, light settings): from 27 s (7×7×7 k-mesh) to 3.5 min (256 k-points) on 4 vCPUs (Intel Xeon), summing to 5.7 min.", "r²SCAN single point with band energies (6 atoms, 768 k-points, bands at 216 k-points, spin-polarised): 13 s on 16 vCPUs (Intel Xeon).", "The learned potential PET-OMat, relaxations of the shaken end members, with the choice of their supercell, 2 runs: 64 s (48 atoms) and 68 s (60 atoms) on 4 vCPUs (AMD EPYC).", "icet and the learned potential PET-OMat, search for a special quasirandom structure, and its relaxation to start DFT from, 2 runs: 30 s (60 atoms) and 56 s (48 atoms) on 4 vCPUs (AMD EPYC).", "Together these used 18 vCPU-hours and 19 s of an H100.", "Of these, the runs added for a random alloy's supercell (methods run: r²SCAN, a learned potential) used 18 vCPU-hours and 3 s of an H100.", "A calculation may also rest on runs that weren't added for it.", "Its runs, timed or not, include those on its pure end members."]}}